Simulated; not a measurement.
{"title": "Sn (adatom) + In (top layer) → Sn (top layer) + In (adatom), on InAs(110), with its path", "sort": "an adatom's exchange into the top layer", "process": "epitaxy on InAs from the vapour, or its doping, pretreatment or contamination", "equation": "Sn (adatom) + In (top layer) → Sn (top layer) + In (adatom)", "surface": "InAs(110): unreconstructed, and the face of cleavage rather than the usual one of growth. It is clean. Before the step it holds one adatom, in the lowest place that was found outside the top layer. The displaced atom ends wherever the lowest path that was found leaves it, which needn't be its own lowest place.", "series": [{"series": "an adatom's exchange into the top layer, as the dopant changes (its sublattice: cation sites; crystal: InAs; face: (110); cover: none)", "what_changes": "the dopant", "here": "Sn"}, {"series": "an adatom's exchange into the top layer, as the crystal changes (dopant: Sn; its sublattice: cation sites; face: (110); cover: none)", "what_changes": "the crystal", "here": "InAs"}], "method": {"slab": "The slab has 5 atomic layers, and was built at the bulk's r²SCAN+rVV10 lattice constants. Its lowest layer is held, as is the underside's ending of H. The top's reconstruction and cover were chosen, and weren't tested against others. For this record DFT relaxed all but the 24 held atoms of the slab's 73 (In₃₀SnAs₃₀H₁₂), in a periodic cell of 12.90 by 12.17 Å at 90° (1.57 nm²) that is 25 Å high.", "dft": "Plane-wave PAW DFT in our DFT code, with a cutoff of 510 eV (around which the plane waves fade out), a 2×2 mesh of k-points shifted from Γ by 0.5 and 0.5 of a step, Gaussian smearing of 0.02 eV and a dipole correction. Structures were converged on r²SCAN+rVV10's own forces, to 0.03 eV/Å unless a doubt says otherwise, by our optimiser, in which a learned potential only chooses the next point. Each energy is then a single point with a search for lower electronic states, magnetic ones included. The values in HSE06-D3(BJ), rev-vdW-DF2 and RPBE are such single points on r²SCAN+rVV10's structures, and not those methods' own minima or saddles. RPBE has no dispersion term, so can put a state that dispersion binds, as it does a large adsorbed molecule, far too high.", "search": "Paths were searched with the potential PET-MAD (PET-MAD-S 1.6, learned from r²SCAN without spin), with D3(BJ) added. It relaxed 30 chains of images to 6 given ends, and found 30 paths, repeats included. 3 of the lowest paths were then tried in DFT. The record gives one that runs downhill from the gas if there is one, and otherwise the lowest, preferring those without side reactions. Each saddle has a negative curvature in DFT, and was followed down on both sides. A lower path, or another reaction altogether, may exist.", "zero_point_terms": "They are harmonic, from the vibrations of 6 atoms at and around the reacting bonds, with all the others held. Each is for r²SCAN+rVV10's own states, and needn't suit a method whose value is between others.", "warnings": "The optimiser's points go through the program's interface for dynamics, which can warn of a trajectory's energy whenever the search jumps to an unrelated structure. A real change of electronic state at a given structure shows against its single point, and is then listed as a doubt."}, "known_errors": ["This sort of step hasn't been checked against measurements. Where 17 of our saddles' energies from the gas were set against experiments, mostly for small molecules on silicon and metals, r²SCAN+rVV10 was off by 0.38 eV on average (70% of their mean size), and too low in 16. On the same structures the error was 0.30 eV (55%) in rev-vdW-DF2, 0.28 eV (51%) in RPBE.", "In 94 random steps of this kind, a second search with two to four times the tries found a path more than 0.1 eV lower, or one with no barrier, in 6, where barriers averaged 1.0 eV. Six slower ones hadn't ended, and neither search can find a mechanism that wasn't among its routes.", "On our structures, mostly of non-metals, VASP's single points repeated 133 of r²SCAN+rVV10's barriers to 0.008 eV on average (1% of their mean size), and 159 reaction energies to 0.012 eV (1%). A finer k-mesh moved such values by under 0.01 eV on average (under 1%), and by 0.17 eV at most.", "Energies are electronic ones, extrapolated to no smearing, with no zero-point, thermal or entropy terms and no spin–orbit coupling. They hold for this slab and coverage, and the slab's size wasn't varied for this case."], "reacting_bonds": {"site_and_mechanism": "the Sn adatom takes a top In atom's place, and pushes it out onto the surface"}, "outcome": "Two saddles were found on the path.", "values": [{"quantity": "barrier", "definition": "The energy of saddle 1 less that of the surface before the step. It's the path's largest rise from a minimum to a later saddle.", "eV": {"r²SCAN+rVV10": 0.86, "HSE06-D3(BJ)": 0.82, "rev-vdW-DF2": 0.87, "RPBE": 0.82}, "agreement": "The slab's 3 methods with dispersion span 0.05 eV, or 6% of r²SCAN+rVV10's value.", "zero_point_term_to_add_eV": {"r²SCAN+rVV10": 0.0}}, {"quantity": "reverse barrier", "definition": "The energy of saddle 1 less that of the path's end. It's the largest such rise on the way back from the path's end.", "eV": {"r²SCAN+rVV10": 1.29, "HSE06-D3(BJ)": 1.32, "rev-vdW-DF2": 1.41, "RPBE": 1.46}, "agreement": "The slab's 3 methods with dispersion span 0.12 eV, or 9% of r²SCAN+rVV10's value.", "zero_point_term_to_add_eV": {"r²SCAN+rVV10": 0.0}}, {"quantity": "reaction energy", "definition": "The energy of the path's end less that of the surface before the step. It's negative where the step releases energy. The product is the minimum in which this path ends, and may not be the lowest.", "eV": {"r²SCAN+rVV10": -0.43, "HSE06-D3(BJ)": -0.5, "rev-vdW-DF2": -0.54, "RPBE": -0.64}, "agreement": "The slab's 3 methods with dispersion agree on the sign, and span 0.11 eV, or 26% of r²SCAN+rVV10's value. RPBE, without dispersion, has the same sign as r²SCAN+rVV10.", "zero_point_term_to_add_eV": {"r²SCAN+rVV10": 0.0}}], "rate_constants": {"about": "log₁₀ of rates in s⁻¹ over one saddle at one site, by harmonic transition-state theory. Each takes its method's energies, and r²SCAN+rVV10's quantum vibrations of the atoms that the zero-point terms cover, with those under 50 cm⁻¹ raised to that. The spread is that of the methods with dispersion. It isn't the whole error, since tunnelling, other paths, anharmonic motion and the other atoms' entropy are left out. None is given where a barrier is too low for the theory, or from a molecule that the method binds by under 3kT. They haven't been checked against measurements, and aren't rates of growth or etching.", "tables": [{"of": "From the surface before the step over saddle 1.", "rates": [{"celsius": 400, "log10_per_second": {"r²SCAN+rVV10": 5.9, "HSE06-D3(BJ)": 6.1, "rev-vdW-DF2": 5.8, "RPBE": 6.1}, "spread_in_decades": 0.3}, {"celsius": 550, "log10_per_second": {"r²SCAN+rVV10": 7.0, "HSE06-D3(BJ)": 7.3, "rev-vdW-DF2": 7.0, "RPBE": 7.3}, "spread_in_decades": 0.3}, {"celsius": 700, "log10_per_second": {"r²SCAN+rVV10": 7.8, "HSE06-D3(BJ)": 8.0, "rev-vdW-DF2": 7.8, "RPBE": 8.1}, "spread_in_decades": 0.2}]}, {"of": "Backwards from the path's end over saddle 1.", "rates": [{"celsius": 400, "log10_per_second": {"r²SCAN+rVV10": 2.5, "HSE06-D3(BJ)": 2.3, "rev-vdW-DF2": 1.6, "RPBE": 1.2}, "spread_in_decades": 0.9}, {"celsius": 550, "log10_per_second": {"r²SCAN+rVV10": 4.3, "HSE06-D3(BJ)": 4.1, "rev-vdW-DF2": 3.5, "RPBE": 3.2}, "spread_in_decades": 0.8}, {"celsius": 700, "log10_per_second": {"r²SCAN+rVV10": 5.5, "HSE06-D3(BJ)": 5.3, "rev-vdW-DF2": 4.9, "RPBE": 4.6}, "spread_in_decades": 0.6}]}]}, "states": {"about": "All of these are r²SCAN+rVV10's, unless a key names another method. An atom's number is its place in the cell, and a bonded neighbour is any atom within about 1.3 times the sum of the covalent radii, which at a saddle can be a mere contact. Energies count from the surface before the step, with any arriving gas far away. An imaginary wavenumber is from DFT's curvature along a direction that the optimiser's model gave, so its size is a lower limit. A slab's gap and edges are those of the whole thin slab at its k-points, surface states and underside included, so they aren't the material's own. Those points omit Γ, so they can overstate even the slab's gap, and serve only to compare states. The dipole is the whole cell's, and is positive where its positive end is on top.", "in_order": [{"state": "the surface before the step", "is": "a minimum", "energy_eV": 0.0, "bonded_neighbours_Å": {"In8": "As5 2.63, As20 2.65, As4 2.67, Sn73 2.99", "Sn73": "As10 2.92, In7 2.99, In8 2.99"}, "bader_charges_e": {"In8": 0.61, "Sn73": 0.29}, "gap_eV": {"r²SCAN+rVV10": 1.06, "HSE06-D3(BJ)": 1.39}, "band_edges_from_the_vacuum_eV": {"r²SCAN+rVV10": {"highest_filled": -4.93, "lowest_empty": -3.87}, "HSE06-D3(BJ)": {"highest_filled": -5.03, "lowest_empty": -3.64}}, "dipole_e_Å": 0.26}, {"state": "the path's start", "is": "a minimum", "energy_eV": 0.0}, {"state": "saddle 1", "is": "a saddle", "energy_eV": 0.86, "imaginary_wavenumber_per_cm": 32, "bonded_neighbours_Å": {"In8": "As20 2.62, As5 2.69, As4 2.82, Sn73 2.86", "Sn73": "As4 2.64, In8 2.86"}, "bader_charges_e": {"In8": 0.49, "Sn73": 0.43}, "gap_eV": {"r²SCAN+rVV10": 0.71, "HSE06-D3(BJ)": 1.06}, "dipole_e_Å": 0.33, "other_bonds_since_the_reactants": "As4–Sn73 formed, and In7–Sn73 and As10–Sn73 parted"}, {"state": "intermediate 1", "is": "a minimum", "energy_eV": 0.61, "other_bonds_since_the_reactants": "As4–Sn73 and As5–Sn73 formed, and In7–Sn73 and As10–Sn73 parted"}, {"state": "saddle 2", "is": "a saddle", "energy_eV": 0.73, "imaginary_wavenumber_per_cm": 23, "bonded_neighbours_Å": {"In8": "As20 2.65, Sn73 2.86", "Sn73": "As4 2.69, As5 2.74, In8 2.86"}, "bader_charges_e": {"In8": 0.5, "Sn73": 0.48}, "gap_eV": {"r²SCAN+rVV10": 1.34, "HSE06-D3(BJ)": 1.63}, "dipole_e_Å": 0.17, "other_bonds_since_the_reactants": "As4–Sn73 and As5–Sn73 formed, and As4–In8, As5–In8, In7–Sn73 and As10–Sn73 parted"}, {"state": "the path's end", "is": "a minimum", "energy_eV": -0.43, "bonded_neighbours_Å": {"In8": "As10 3.12, As11 3.13, Sn73 3.18", "Sn73": "As20 2.67, As4 2.71, As5 2.71, In8 3.18"}, "bader_charges_e": {"In8": 0.45, "Sn73": 0.46}, "gap_eV": {"r²SCAN+rVV10": 1.43, "HSE06-D3(BJ)": 1.71}, "dipole_e_Å": 0.28, "other_bonds_since_the_reactants": "As4–Sn73, As5–Sn73, In8–As10, In8–As11 and As20–Sn73 formed, and As4–In8, As5–In8, In7–Sn73, In8–As20 and As10–Sn73 parted"}]}, "structures": {"about": "Positions in Å of the reacting groups and the atoms that hold them, with the vacuum along +z. The slab is periodic in its plane, so two bonded atoms may be printed a cell apart. The minima and saddles are r²SCAN+rVV10's.", "the path's start": "As4 2.15 4.31 16.25; As5 6.42 4.35 16.36; In7 -0.01 5.84 15.90; In8 4.31 5.85 15.91; As10 2.15 10.20 16.11; As11 6.49 10.24 16.27; As20 4.32 7.46 13.80; Sn73 2.15 7.48 17.16", "saddle 1": "As4 2.31 4.76 15.61; As5 6.45 4.30 16.30; In7 -0.15 5.61 15.49; In8 4.63 6.28 16.12; As10 2.15 10.30 16.30; As11 6.47 10.30 16.27; As20 4.36 7.56 13.85; Sn73 3.04 5.02 18.13", "saddle 2": "As4 2.06 4.12 16.37; As5 6.55 4.13 16.38; In7 0.01 5.54 15.63; In8 4.75 7.30 16.35; As10 2.12 10.27 16.25; As11 6.37 10.18 16.16; As20 4.31 7.56 13.75; Sn73 4.27 4.84 17.72", "the path's end": "As4 2.26 4.38 16.28; As5 6.35 4.38 16.28; In7 0.03 5.54 15.60; In8 4.29 8.80 17.95; As10 2.21 10.33 16.20; As11 6.39 10.32 16.20; As20 4.30 7.41 13.81; Sn73 4.30 6.16 16.18"}, "run_times": ["relaxations with the learned potential PET-MAD and D3(BJ), 5 runs (73 atoms): 52 to 101 s each on 8 vCPUs (AMD EPYC).", "r²SCAN+rVV10 relaxation in our DFT code, with the learned potential PET-MAD choosing the steps, 6 runs (73 atoms): 66 to 255 s each on 16 vCPUs (AMD EPYC, Intel Xeon).", "r²SCAN+rVV10 single point in our DFT code, with a search for lower electronic states, 11 runs (73 atoms): 99 to 356 s each on 16 vCPUs (AMD EPYC).", "search for the step's paths with the learned potential PET-MAD and D3(BJ) (73 atoms): 2,626 s on 16 vCPUs (AMD EPYC).", "r²SCAN+rVV10 search for saddles and their ends in our DFT code, with the learned potential PET-MAD choosing the steps (73 atoms): 2,501 s on 16 vCPUs (AMD EPYC).", "rev-vdW-DF2 single point in our DFT code, with a search for lower electronic states (73 atoms): 181 s on 16 vCPUs (AMD EPYC).", "RPBE single point in our DFT code, with a search for lower electronic states (73 atoms): 96 s on 16 vCPUs (AMD EPYC).", "HSE06-D3(BJ) single point in our DFT code, with a search for lower electronic states (73 atoms): 23 s on one H200.", "rev-vdW-DF2 single points on 3 structures in our DFT code, with a search for lower electronic states (73 atoms): 241 s on 16 vCPUs (AMD EPYC).", "RPBE single points on 3 structures in our DFT code, with a search for lower electronic states (73 atoms): 366 s on 16 vCPUs (AMD EPYC).", "HSE06-D3(BJ) single points on 3 structures in our DFT code, with a search for lower electronic states (73 atoms): 60 s on one H200.", "r²SCAN+rVV10 force constants by finite differences in our DFT code, 4 runs (73 atoms): 489 to 655 s each on 16 vCPUs (AMD EPYC, Intel Xeon)."]}